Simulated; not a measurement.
{"formula": "CuMg3O4", "space_group": "Cmmm", "property": "lattice thermal conductivity", "of": {"temperature_K": 300}, "method": {"name": "harmonic phonons by finite displacements in r²SCAN", "program": "Our DFT code for the forces and phonopy 4.13 for the interpolation, with our own scripts for the force constants and sums", "known_error": "In our tests of r²SCAN, 11 of 136 crystals with a measured structure had an imaginary mode, and in 7 crystals whose lowest mode was at 20i to 73i cm⁻¹, VASP's lay within 9 cm⁻¹ of it."}, "notes": ["Wavevectors q are in the reciprocal axes of the conventional cell.", "The remaining notes are on the crystal's structure and ground state.", "r²SCAN can choose the wrong magnetic order, or give one to a crystal that really has none."], "caution": "Some of these results are doubtful; see the notes after them.", "values": {"conductivity_W_per_m_K": null}, "structure": {"cell": {"a": 6.068, "b": 8.168, "c": 3.023}, "sites": [["Cu", "2a", 0, 0, 0], ["Mg", "2b", 0.5, 0, 0], ["Mg", "4f", 0.25, 0.25, 0.5], ["O", "4h", 0.267, 0, 0.5], ["O", "4i", 0, 0.2416, 0]], "relaxed_in": "r²SCAN", "starting_structure": "a calculated one from the Alexandria database"}, "ground_state": {"method": "r²SCAN", "program": "our DFT code", "energy_above_hull_meV_per_atom": 64, "magnetic_order": "antiferromagnetic"}, "notes_on_the_results": {"notes": ["No conductivity was calculated, since the Boltzmann equation needs every phonon to be real.", "There are imaginary modes at 1 of the 8 wavevectors that were calculated. The lowest calculated mode is 117i cm⁻¹ at q = (1/2, 1/2, 0). It has 74% of its kinetic energy on O and 26% on Mg, and moves the atoms mostly along c. O moves furthest. So the crystal would distort at 0 K, unless zero-point motion prevents it. Heat can make such a structure stable, which harmonic phonons can't show.", "The remaining notes are on the crystal's structure and ground state.", "Another structure of this formula, one from the Materials Project in space group Pm-3m, lies 33 meV per atom below the crystal.", "Without a U, the gap in r²SCAN of a compound with moments on an open d shell can be several times too narrow."]}, "run_times": {"this_property": ["Our DFT code, r²SCAN single point, 55 runs (spin-polarised): from 17 s (16 atoms, 384 k-points) to 3.5 min (64 atoms, 96 k-points) on 16 vCPUs, summing to 74 min.", "Our DFT code, PBEsol+U single point, 5 runs (16 atoms, spin-polarised): from 6 s (36 k-points, light settings) to 17 s (264 k-points) on 4 vCPUs (AMD EPYC), summing to 49 s.", "Our DFT code, PBEsol+U search for the lowest filling of the orbitals, 2 runs (16 atoms, 20 k-points, spin-polarised, light settings): 6 to 25 s each on 4 vCPUs (AMD EPYC).", "Our DFT code, PBEsol+U relaxation (16 atoms, 60 k-points, spin-polarised, 6 steps): 18 s on 4 vCPUs (AMD EPYC).", "Our DFT code, PBEsol+U single point with band energies (16 atoms, 264 k-points, bands at 103 k-points, spin-polarised): 9 s on 16 vCPUs (AMD EPYC).", "Our DFT code, PBEsol+U single point with band energies, 2 runs (16 atoms, 264 k-points, spin-polarised): 13 s (bands at 16 k-points) and 17 s (bands at 13 k-points) on 4 vCPUs (AMD EPYC).", "Our DFT code, PBEsol+U DFPT permittivity and Born charges with their ground state (16 atoms, 144 k-points, 576-point k-mesh for the field's response in a reduced basis, spin-polarised): 2.9 min on 16 vCPUs (AMD EPYC).", "phonopy, phonon spectrum and thermal properties from given force constants (8 atoms): 3 s on 4 vCPUs (Intel Xeon).", "phonopy, phonon density of states from given force constants (8 atoms): 2 s on 4 vCPUs (Intel Xeon).", "Together these used 21 vCPU-hours."]}}